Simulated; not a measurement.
{"formula": "CsYIn2I6", "space_group": "R3", "property": "Bader charges", "method": {"name": "r²SCAN+rVV10, with Bader's analysis of the density", "program": "our DFT code", "known_error": "In our tests on over 100 crystals, our DFT code's and VASP's mean charges of an element differed by 0.01 e in the median, and by about 0.3 e at most, in perchlorates, where our DFT code's match a calculation with all the electrons."}, "notes": ["A Bader charge is not an oxidation state: in a salt it's usually smaller, and in an alloy it also counts how the atoms share the space.", "Our own script averages the atoms' charges, and gives any maximum of the density on a bond between two like atoms of a non-metal or metalloid to those atoms.", "The values leave out spin–orbit coupling.", "The remaining notes are on the crystal's structure and ground state.", "The gap of a halide in r²SCAN+rVV10 is typically 25 to 35% too narrow, by our tests."], "values": {"mean_charges_e": {"Cs": 0.84, "Y": 1.98, "In": 0.64, "I": -0.68}, "mean_basin_volumes_Å3": {"Cs": 41.5, "Y": 16.2, "In": 32.3, "I": 54.8}}, "structure": {"cell": {"a": 8.528, "c": 22.597}, "sites": [["Cs", "3a", 0, 0, 0], ["Y", "3a", 0, 0, 0.4816], ["In", "3a", 0, 0, 0.2902], ["In", "3a", 0, 0, 0.8127], ["I", "9b", 0.0023, 0.2928, 0.5569], ["I", "9b", 0.025, 0.608, 0.0649]], "relaxed_in": "r²SCAN+rVV10", "starting_structure": "a calculated one from the Alexandria database"}, "ground_state": {"method": "r²SCAN+rVV10", "program": "our DFT code", "energy_above_hull_meV_per_atom": 72, "magnetic_order": "none"}, "notes_on_the_results": {"notes": ["The basins leave out 5% of the cell, where the density is under 0.001 electrons per bohr³."]}, "run_times": {"this_property": ["Our DFT code, r²SCAN+rVV10 single point with Bader charges (10 atoms, 98 k-points): 1.8 min on 4 vCPUs (Intel Xeon)."]}}